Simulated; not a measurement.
{"what": "The passage of one Sr atom through monolayer 1H-MoSe₂ with two Se vacancies, one in each face and as close as they can be.", "series": ["Metals through monolayer 1H-MoSe₂ with two Se vacancies, one in each face and as close as they can be (the metal changes)", "Sr through openings in monolayer 1H-MoSe₂ (the opening changes)", "Sr through sheets with two chalcogen vacancies, one in each face and as close as they can be (the sheet changes)"], "method": "Plane-wave PAW DFT in our DFT code, with a smooth cutoff about 450 eV, Gaussian smearing of 0.01 eV, a dipole correction and a search for lower electronic states at each minimum and top. Structures, and every value that names no other method, are from r²SCAN+rVV10 on Γ alone, at its own lattice constant. The values of HSE06+rVV10, rev-vdW-DF2, RPBE are single points at those structures, and not their own minima or saddles. HSE06's rVV10 has our DFT code's own fitted damping. RPBE has no dispersion. Each value under energies includes the change that r²SCAN+rVV10 gave on a Γ-centred 3×3 k-mesh. The periodic cell is neutral, with one guest, and the sheet free-standing, with no substrate, metal film or field. Energies are static, with no zero-point or thermal terms, and with collinear spin and no spin–orbit coupling.", "search": "The learned potential PET-MAD-S 1.6 proposed the structures: it dropped the atom on up to ten spots of each face (or of one, where they're alike) and put it at 16 random places in the sheet, all within 2.5 Å of the defect's middle, and relaxed 10 ways through, of which 3 had their minima relaxed in DFT. The minima and tops given here were then relaxed in r²SCAN+rVV10, with every atom free and the cell fixed, the tops by a climbing elastic band. The atom was also dropped into the widest channel in r²SCAN+rVV10 itself. The path is the lowest over all those hops, which may be joined through copies by symmetry. Hops that looked far lower than the highest weren't climbed. No path was tried on which the atom stays behind in place of one of the sheet's, so a lower route may exist.", "lab_check": "The barriers are unchecked, as we found no measured one for a metal's passage through a known opening. Against related measurements, mostly on supported sheets or bulk crystals, r²SCAN+rVV10 missed two of our marks. Taking a top under the free atom's energy plus 0.3 eV as passable, it gave 4 of 5 reported outcomes (3 of them inferred with DFT's help), but not the only one that was blocked, Au at bilayer silica. For K on graphene it gave a binding 46% (0.46 eV) stronger, and a height just over 7% lower, than those on graphite, against marks of 25% and 7%. It met our marks on 6 bond lengths in graphene's holes (1.2% off on average; 4 are EXAFS fits of N-doped carbon powders) and on adatoms' sites and magnetism (5 of 6 right, but not Co's site).", "known_errors": "The search can miss a lower path or minimum. A second one, with other random starts and twice the effort, moved 5 of 58 random cases' barriers by over 0.1 eV: one down by 0.4 eV (53%), and four up by 8 to 14%. Another learned potential led DFT to a barrier over 0.1 eV lower in 2 of 27 (by 4 to 5%), and to such a deeper minimum in 1 of 28 (by 7% of its binding). Cells about twice as large moved 10 barriers by 0.05 eV on average (1.5% of their mean, but 45% of the smallest), and their binding energies by up to 7%, though the cases that depend most on the k-mesh weren't among them. In 4 cases VASP, on the same structures, differed by up to 0.02 eV in the barrier (at most 8%) and up to 0.13 eV in the binding energy (29% of that one).", "definitions": "A minimum counts if the guest has pulled none of the sheet's atoms from its place and lies within 3.3 Å of the defect's axis, or else only where no other was found. A landing is the lowest such one that an atom dropped from that side relaxed into, which can lie within the sheet, or at which the proposed paths stopped at over 2.2 Å from the middle on that side, if the way from there has the same top. A barrier is the path's top over that landing, so it leaves out the energy to get away again afterwards. The binding energy is the free atom's and the empty sheet's, less that of the deepest minimum that counts, which needn't lie on the path. A height is over the sheet's middle plane, as that lies about the atom. The solid metal is fcc Sr.", "empty_sheet": {"cell": "Mo27Se52", "unstrained_lattice_constant_A": 3.304, "faces_are_alike": true, "widest_straight_channel_radius_to_the_nuclei_A": 1.78, "cell_moment_muB": {"r²SCAN+rVV10": 0.0, "HSE06+rVV10": 0.0, "rev-vdW-DF2": 0.0, "RPBE": 0.0}, "highest_filled_and_lowest_empty_level_from_the_upper_vacuum_eV": {"r²SCAN+rVV10": [-5.6, -4.43], "HSE06+rVV10": [-5.84, -4.25]}, "about": "This is the lowest form that was found from starts near the plain cut. One whose atoms have hopped to other sites could be lower.", "largest_move_as_the_opening_relaxed_A": 0.28}, "free_atom_moment_muB": {"r²SCAN+rVV10": 0.0, "HSE06+rVV10": 0.0, "rev-vdW-DF2": 0.0, "RPBE": 0.0}, "outcome": "In r²SCAN+rVV10 the cell's moment is 0 μB at the upper landing and 2 at the top, so the barrier assumes that the spin changes freely on the way.", "energies": {"barrier_from_above_eV": {"r²SCAN+rVV10": 4.03, "HSE06+rVV10": 2.87, "rev-vdW-DF2": 4.49, "RPBE": 4.67}, "binding_energy_eV": {"r²SCAN+rVV10": 3.75, "HSE06+rVV10": 3.75, "rev-vdW-DF2": 3.14, "RPBE": 2.53}, "top_over_the_free_atom_eV": {"r²SCAN+rVV10": 0.28, "HSE06+rVV10": -0.88, "rev-vdW-DF2": 1.35, "RPBE": 2.14}, "deepest_minimum_over_the_solid_metal_eV": {"r²SCAN+rVV10": -1.77}, "top_over_the_solid_metal_eV": {"r²SCAN+rVV10": 2.26}, "deepest_minimum_over_an_adatom_on_the_perfect_sheet_eV": {"r²SCAN+rVV10": -2.29, "HSE06+rVV10": -2.45, "rev-vdW-DF2": -2.14, "RPBE": -2.12}, "top_over_an_adatom_on_the_perfect_sheet_eV": {"r²SCAN+rVV10": 1.74, "HSE06+rVV10": 0.43, "rev-vdW-DF2": 2.35, "RPBE": 2.55}}, "agreement": {"barrier_from_above": "The 4 functionals span 1.80 eV (45% of r²SCAN+rVV10's value), and agree on the sign.", "binding_energy": "The 4 functionals span 1.22 eV (33% of r²SCAN+rVV10's value), and agree on the sign.", "top_over_the_free_atom": "The 4 functionals span 3.02 eV (1079% of r²SCAN+rVV10's value), and differ in sign."}, "rates": {"about": "log₁₀ of the passages a second of an atom at the upper landing, by Arrhenius's law with an assumed, and not calculated, attempt frequency of 10¹³ per second. It leaves out getting away on the far side, and the atom's leaving by easier ways.", "at_100_C": {"r²SCAN+rVV10": -41.4, "HSE06+rVV10": -25.8, "rev-vdW-DF2": -47.6, "RPBE": -50.1, "spread_in_decades": 24.3}, "at_400_C": {"r²SCAN+rVV10": -17.2, "HSE06+rVV10": -8.5, "rev-vdW-DF2": -20.6, "RPBE": -22.0, "spread_in_decades": 13.5}}, "landing_from_above": {"height_A": 2.83, "nearest_neighbours_A": {"Se": [3.28, 3.29, 3.33, 3.33], "Mo": [3.3, 3.31, 3.34]}, "guest_hirshfeld_moment_muB": 0.0, "guest_bader_charge_e": 1.5, "largest_move_of_a_sheet_atom_A": 0.21, "cell_moment_muB": {"r²SCAN+rVV10": 0.0, "HSE06+rVV10": 0.0, "rev-vdW-DF2": 0.0, "RPBE": 0.0}, "highest_filled_and_lowest_empty_level_from_the_upper_vacuum_eV": {"r²SCAN+rVV10": [-4.3, -3.56], "HSE06+rVV10": [-4.6, -3.38]}}, "top_of_the_path": {"height_A": 0.71, "nearest_neighbours_A": {"Se": [3.08, 3.11], "Mo": [3.08, 3.1, 3.27, 3.6]}, "guest_hirshfeld_moment_muB": 0.27, "guest_bader_charge_e": 1.38, "sheet_bonds_opened": ["Mo–Mo from 2.82 to 5.85 Å", "Mo–Mo from 2.82 to 4.95 Å", "Mo–Mo from 2.82 to 5.00 Å"], "sheet_bonds_made": ["Mo–Mo from 3.49 to 2.52 Å", "Mo–Mo from 3.49 to 2.54 Å", "Mo–Se from 4.40 to 2.67 Å", "Mo–Se from 4.40 to 2.68 Å", "Mo–Se from 4.40 to 2.65 Å", "Mo–Se from 4.40 to 2.68 Å", "Mo–Mo from 3.49 to 2.52 Å", "Mo–Mo from 3.49 to 2.52 Å"], "largest_move_of_a_sheet_atom_A": 1.75, "cell_moment_muB": {"r²SCAN+rVV10": 2.0, "HSE06+rVV10": 2.0, "rev-vdW-DF2": 2.0, "RPBE": 2.0}, "highest_filled_and_lowest_empty_level_from_the_upper_vacuum_eV": {"r²SCAN+rVV10": [-4.88, -4.44], "HSE06+rVV10": [-5.18, -4.33]}, "energy_of_bending_the_sheet_alone_eV": 4.5}, "path": {"about": "From above to below, in r²SCAN+rVV10, without the finer mesh. Energies count from the landing from above, and the images' include the smearing's entropy.", "steps": [{"minimum_eV": 0.0, "height_A": 2.83, "nearest_neighbours_A": {"Se": [3.28, 3.29, 3.33, 3.33], "Mo": [3.3, 3.31, 3.34]}}, {"hop": "climbed", "top_eV": 3.96, "images_height_A": [2.83, 2.76, 2.52, 2.35, 2.02, 1.83], "images_eV": [0.0, 0.17, 2.19, 2.56, 3.96, 3.79], "images_cell_moment_muB": [0.0, 0.0, 2.0, 0.0, 2.0, 0.0]}, {"minimum_eV": 3.79, "height_A": 1.83, "nearest_neighbours_A": {"Se": [3.13, 3.13], "Mo": [3.17, 3.6, 3.61]}}, {"hop": "climbed", "top_eV": 4.02, "images_height_A": [1.83, 1.54, 1.08, 0.71, 0.0], "images_eV": [3.79, 3.82, 3.96, 4.02, 3.94], "images_cell_moment_muB": [0.0, 0.0, 0.0, 2.0, 2.0]}, {"minimum_eV": 3.94, "height_A": 0.0, "nearest_neighbours_A": {"Mo": [3.06, 3.1, 3.12, 3.4], "Se": [3.2, 3.2, 3.2, 3.2]}}, {"hop": "a copy of another by symmetry", "top_eV": 4.02, "images_height_A": [-0.0, -0.71, -1.08, -1.54, -1.83], "images_eV": [3.94, 4.02, 3.96, 3.82, 3.79], "images_cell_moment_muB": [2.0, 2.0, 0.0, 0.0, 0.0]}, {"minimum_eV": 3.79, "height_A": -1.83, "nearest_neighbours_A": {"Se": [3.13, 3.13], "Mo": [3.17, 3.6, 3.61]}}, {"hop": "a copy of another by symmetry", "top_eV": 3.96, "images_height_A": [-1.83, -2.02, -2.35, -2.52, -2.76, -2.83], "images_eV": [3.79, 3.96, 2.56, 2.19, 0.17, 0.0], "images_cell_moment_muB": [0.0, 2.0, 0.0, 2.0, 0.0, 0.0]}, {"minimum_eV": 0.0, "height_A": -2.83, "nearest_neighbours_A": {"Se": [3.28, 3.29, 3.33, 3.33], "Mo": [3.3, 3.31, 3.34]}}], "crosses_this_far_from_the_axis_A": 0.7, "higher_paths_tops_eV": [4.22, 4.26]}, "structures": {"about": "Cartesian positions in Å, from r²SCAN+rVV10, of the guest and of 24 of the sheet's atoms about its way.", "cell": [[14.866, 8.583, 0.0], [-14.866, 8.583, 0.0], [0.0, 0.0, 17.0]], "empty": ["Mo 3.24 -1.87 0.00", "Mo 1.41 0.81 0.00", "Se 3.15 0.02 1.65", "Se 3.15 0.02 -1.65", "Mo 4.89 0.96 0.00", "Mo -1.41 0.81 0.00", "Mo -3.28 3.76 0.00", "Se -1.59 2.72 1.65", "Se -1.59 2.72 -1.65", "Mo 0.00 3.74 0.00", "Se 1.59 2.72 1.65", "Se 1.59 2.72 -1.65", "Mo 3.28 3.76 0.00", "Mo -1.62 -4.72 0.00", "Mo -3.24 -1.87 0.00", "Se -1.56 -2.74 1.65", "Se -1.56 -2.74 -1.65", "Mo 1.62 -4.72 0.00", "Mo 0.00 -1.63 0.00", "Se 1.56 -2.74 1.65", "Se 1.56 -2.74 -1.65", "Mo -4.89 0.96 0.00", "Se -3.15 0.02 1.65", "Se -3.15 0.02 -1.65"], "landing_from_above": ["Sr -0.07 0.04 2.80", "Mo 3.32 -1.92 -0.01", "Mo 1.50 0.63 -0.04", "Se 3.20 -0.04 1.67", "Se 3.24 -0.03 -1.69", "Mo 4.91 0.94 0.01", "Mo -1.53 0.87 -0.09", "Mo -3.31 3.78 -0.01", "Se -1.63 2.74 1.62", "Se -1.65 2.80 -1.68", "Mo -0.05 3.77 -0.02", "Se 1.54 2.65 1.61", "Se 1.56 2.69 -1.64", "Mo 3.25 3.73 0.01", "Mo -1.60 -4.68 0.01", "Mo -3.30 -1.84 -0.02", "Se -1.53 -2.65 1.61", "Se -1.55 -2.69 -1.64", "Mo 1.64 -4.72 0.01", "Mo 0.21 -1.61 -0.04", "Se 1.64 -2.75 1.67", "Se 1.65 -2.79 -1.69", "Mo -4.93 0.97 -0.01", "Se -3.20 0.04 1.63", "Se -3.26 0.02 -1.68"], "top_of_the_path": ["Sr -0.11 0.59 0.73", "Mo 3.32 -1.99 -0.02", "Mo 2.92 1.60 0.04", "Se 3.44 -0.16 1.73", "Se 3.41 -0.12 -1.70", "Mo 5.23 0.60 0.00", "Mo -2.93 1.67 0.05", "Mo -3.20 4.18 0.02", "Se -1.62 3.07 1.75", "Se -1.56 2.98 -1.59", "Mo 0.00 4.12 0.07", "Se 1.59 3.00 1.74", "Se 1.52 2.91 -1.58", "Mo 3.17 4.13 0.03", "Mo -1.75 -4.77 -0.03", "Mo -3.31 -2.03 -0.01", "Se -1.71 -2.92 1.70", "Se -1.75 -2.92 -1.77", "Mo 1.77 -4.76 -0.03", "Mo -0.01 -2.39 -0.07", "Se 1.70 -2.88 1.70", "Se 1.73 -2.89 -1.77", "Mo -5.21 0.61 0.00", "Se -3.37 -0.15 1.71", "Se -3.35 -0.11 -1.66"]}, "run_times": ["relaxation with r²SCAN+rVV10 in our DFT code (3 atoms): 7 s on 8 vCPUs (AMD EPYC).", "starting structures, relaxed by the learned potential PET-MAD-S 1.6 (79 atoms): 41 s on 4 vCPUs (AMD EPYC).", "r²SCAN+rVV10 relaxations in our DFT code, with searches for lower electronic states, 21 runs (79 to 80 atoms): 153 to 966 s each on 16 vCPUs (AMD EPYC, Intel Xeon).", "a search for resting places and paths, by the learned potential PET-MAD-S 1.6 (80 atoms): 1,175 s on 8 vCPUs (Intel Xeon).", "r²SCAN+rVV10 climbing elastic band in our DFT code, with a search for lower electronic states at its top, 6 runs (80 atoms): 1,306 to 6,731 s each on 16 vCPUs (AMD EPYC, Intel Xeon).", "single points in our DFT code, with searches for lower electronic states, by r²SCAN+rVV10, rev-vdW-DF2, RPBE, 4 runs (1 to 80 atoms): 79 to 2,295 s each on 16 vCPUs (AMD EPYC, Intel Xeon).", "HSE06+rVV10 single point in our DFT code, started from r²SCAN+rVV10's, with searches for lower electronic states, 2 runs (80 atoms): 63 to 90 s each on one H100.", "single points in our DFT code, with searches for lower electronic states, by r²SCAN+rVV10 (79 atoms): 409 s on 16 vCPUs (AMD EPYC 9755).", "HSE06+rVV10 single point in our DFT code, started from r²SCAN+rVV10's, with searches for lower electronic states, 2 runs (1 to 79 atoms): 13 to 49 s each on one H200.", "r²SCAN+rVV10 relaxation of the solid metal in our DFT code (1 atoms): 110 s on 8 vCPUs (AMD EPYC)."]}